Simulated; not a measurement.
{"formula": "C14H18Cl2N2O2Pd", "space_group": "P2_1/c", "property": "refractive index and optical absorption", "method": {"name": "r²SCAN+rVV10 by independent particles, moved to HSE06's gap, without excitons, local fields, phonons or spin–orbit coupling", "program": "dft", "known_error": "In our tests on three crystals of molecules or rare-gas atoms the refractive index was 6 to 9% too high, partly because their relaxed cells are denser than the measured ones."}, "notes": ["If this gap lies between the filled and the empty d levels of Pd, excitations within that shell can absorb light far below it.", "The onsets rest on HSE06's gap, which is too narrow in such crystals, and leave out excitons, which lower a real edge and so take back much of that error, or reverse it. In our two tests, that gap lay 0.3 and 0.4 eV above the measured edge of absorption.", "Coordinates of k are in the reciprocal axes of the conventional cell.", "The remaining notes are on the crystal's structure and ground state.", "In a crystal of molecules, the gap in r²SCAN+rVV10 was typically 35 to 45% narrower than by G₀W₀ in our tests."], "values": {"refractive_index_at_long_wavelengths": 1.81, "electronic_permittivity": 3.28, "refractive_index_at_589_nm": 1.87, "refractive_index_at_589_nm_by_polarisation": {"at 30° from a": 1.71, "along b": 1.88, "at 34° from c": 2.01}, "birefringence_at_long_wavelengths": 0.248, "birefringence_at_589_nm": 0.297, "abbe_number": 18, "onset_of_direct_absorption_at_1_per_μm_eV": 3.64, "onset_above_band_gap_eV": 0.35, "onset_of_direct_absorption_at_10_per_μm_eV": 3.86, "direct_absorption_at_589_nm_per_μm": 0, "efficiency_of_an_ideal_solar_cell_0.5_μm_thick_by_direct_absorption_percent": 0.7}, "structure": {"cell": {"a": 4.744, "b": 5.906, "c": 27.047, "beta": 94.05}, "sites": [["N", "4e", 0.1239, 0.2104, 0.9449], ["H", "4e", -0.009, 0.0256, 0.2511], ["H", "4e", 0.0159, 0.5196, 0.8164], ["H", "4e", 0.0168, 0.0946, 0.1253], ["H", "4e", 0.18, 0.1352, 0.46], ["H", "4e", 0.2173, 0.0637, 0.5713], ["H", "4e", 0.2688, 0.6448, 0.7783], ["H", "4e", 0.3027, 0.1365, 0.9336], ["H", "4e", 0.3875, 0.049, 0.1944], ["H", "4e", 0.4158, 0.6098, 0.8614], ["Pd", "2a", 0, 0, 0], ["C", "4e", 0.0883, 0.7352, 0.5949], ["C", "4e", 0.1358, 0.0036, 0.2837], ["C", "4e", 0.1393, 0.5605, 0.6292], ["C", "4e", 0.2518, 0.5698, 0.0986], ["C", "4e", 0.3467, 0.5848, 0.6674], ["C", "4e", 0.4604, 0.5441, 0.137], ["C", "4e", 0.4947, 0.2157, 0.3279], ["O", "4e", 0.3039, 0.2035, 0.2881], ["Cl", "4e", 0.3101, 0.7339, 0.9725]], "relaxed_in": "r²SCAN+rVV10", "starting_structure": "a measured one from the Crystallography Open Database"}, "ground_state": {"method": "r²SCAN+rVV10", "program": "dft", "energy_above_hull_meV_per_atom": 201, "magnetic_order": "none"}, "notes_on_the_results": {"notes": ["Every transition is moved up by 1.26 eV, which makes the least direct gap 3.51 eV, as in HSE06. The band gap in HSE06 is 3.29 eV, and without phonons nothing is absorbed between the two.", "The transition across r²SCAN+rVV10's least direct gap, at the zone-boundary point k = (0, 0.5, 0), is forbidden or nearly so: its Kane energy 2|p|²/m is under 0.01 eV. The first transition at that point whose mean Kane energy is 1 eV or more lies 0.54 eV higher.", "Some polarisation reaches 1 per μm at 3.62 eV, and at 3.92 eV all of them do, a spread of 0.30 eV. The first polarisation lies at 40° from a and the last at 22° from a, 62° apart.", "Up to 11 eV, the mean ε₂, smoothed by 0.1 eV, has 5 peaks, of which the lowest in energy and the most prominent are 3.3 at 4.0 eV, 2.5 at 5.3 eV, 4.4 at 6.3 eV and 2.5 at 7.4 eV."]}, "run_times": {"this_property": ["HSE06 single point with band energies (78 atoms, 18 k-points, bands at 6 k-points): 63 s on 32 vCPUs (Intel Xeon).", "r²SCAN+rVV10 single point with independent-particle optics (78 atoms, 24 k-points, 12-point k-mesh for the optics, 323 bands, k·p interpolation between the k-points): 1.7 min on 16 vCPUs (Intel Xeon).", "r²SCAN+rVV10 single point with independent-particle optics (78 atoms, 24 k-points, 1 k-point for the optics, 110 empty bands): 78 s on 16 vCPUs (Intel Xeon).", "Together these used 81 vCPU-minutes."]}}